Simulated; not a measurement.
{"formula": "Ba2LaBiO6", "space_group": "C2/m", "property": "Seebeck coefficient against doping and temperature", "of": {"carriers": "electrons"}, "method": {"name": "Boltzmann equation at a constant relaxation time, on HSE06's bands with spin–orbit coupling, as our own script fitted them to its levels and r²SCAN's", "program": "The DFT code and BoltzTraP2 26.3.1"}, "notes": ["BoltzTraP2 interpolated the bands from 366 k-points that symmetry leaves distinct, and misses further points near the edges by about 2 meV.", "Each mass is that of one parabolic band with as many electrons and the same conductivity or Seebeck coefficient.", "The values without an axis are for grains of all orientations side by side. In so low a symmetry the axes are the conductivity's principal ones, which are found anew at each doping and temperature.", "While one sign of carrier conducts, the coefficient depends on how the relaxation time changes with energy, and not on its length. The second set of values has scattering in proportion to the density of states, which in doped crystals missed measurements by more, nearly always falling short, and sometimes had the wrong sign.", "Doping only moves the Fermi level in the static crystal's bands, which is crude at 10²¹ per cm³. Phonon drag and polarons are left out, and whether the crystal can be so doped or so heated isn't calculated.", "The remaining notes are on the crystal's structure and ground state.", "The gap in r²SCAN is typically 20 to 30% too narrow, by our tests."], "caution": "Some of these results are doubtful; see the notes after them.", "structure": {"cell": {"a": 10.715, "b": 6.205, "c": 6.27, "beta": 125.11}, "sites": [["Ba", "4i", 0.2475, 0, 0.739], ["La", "2a", 0, 0, 0], ["Bi", "2d", 0, 0.5, 0.5], ["O", "4i", 0.266, 0, 0.1887], ["O", "8j", 0.043, 0.2613, 0.3099]], "relaxed_in": "r²SCAN", "starting_structure": "a calculated one from the Materials Project"}, "values": {"net_doping_per_cm3": [1e+18, 1e+19, 1e+20, 1e+21], "seebeck_coefficient_microvolt_per_K": {"300 K": [-393, -204, -82, -33], "600 K": [-510, -317, -161, -66], "900 K": [-594, -398, -223, -94]}, "seebeck_coefficient_with_scattering_by_density_of_states_microvolt_per_K": {"300 K": [-340, -156, -17, -3], "600 K": [-427, -233, -66, -9], "900 K": [-488, -292, -114, -19]}, "seebeck_coefficient_by_axis_microvolt_per_K": {"best conducting": {"300 K": [-394, -205, -81, -34], "600 K": [-508, -315, -158, -66], "900 K": [-591, -395, -219, -92]}, "second": {"300 K": [-393, -204, -83, -33], "600 K": [-511, -318, -164, -67], "900 K": [-597, -401, -225, -96]}, "third": {"300 K": [-393, -204, -82, -33], "600 K": [-510, -317, -162, -67], "900 K": [-595, -400, -224, -95]}}, "conductivity_over_relaxation_time_1e18_per_ohm_m_s": {"300 K": [0.06, 0.59, 5.4, 41], "600 K": [0.056, 0.55, 5.2, 39], "900 K": [0.05, 0.5, 4.7, 36]}, "conductivity_over_relaxation_time_by_axis_1e18_per_ohm_m_s": {"best conducting": {"300 K": [0.066, 0.65, 6.0, 43], "600 K": [0.061, 0.6, 5.6, 41], "900 K": [0.054, 0.54, 5.1, 38]}, "second": {"300 K": [0.057, 0.56, 5.2, 40], "600 K": [0.053, 0.53, 5.0, 38], "900 K": [0.049, 0.48, 4.6, 36]}, "third": {"300 K": [0.057, 0.56, 5.1, 39], "600 K": [0.053, 0.53, 4.9, 37], "900 K": [0.048, 0.48, 4.5, 35]}}, "fermi_level_above_the_conduction_band_bottom_eV": {"300 K": [-0.05, 0.02, 0.15, 0.41], "600 K": [-0.17, -0.04, 0.12, 0.4], "900 K": [-0.31, -0.13, 0.07, 0.38]}, "conductivity_mass_in_electron_masses": {"300 K": [0.47, 0.47, 0.52, 0.69], "600 K": [0.51, 0.51, 0.55, 0.73], "900 K": [0.56, 0.56, 0.59, 0.78]}, "seebeck_mass_in_electron_masses": {"300 K": [0.46, 0.46, 0.62, 1.1], "600 K": [0.57, 0.58, 0.73, 1.1], "900 K": [0.73, 0.74, 0.84, 1.1]}, "highest_power_factor_over_relaxation_time_1e10_W_per_m_K2_s": {"300 K": 5.8, "600 K": 19, "900 K": 34}, "doping_at_that_power_factor_per_cm3": {"300 K": 3e+20, "600 K": 5e+20, "900 K": 6e+20}, "seebeck_coefficient_at_that_power_factor_microvolt_per_K": {"300 K": -60, "600 K": -95, "900 K": -123}, "with_a_coefficient_of_at_least_100_microvolt_per_K": {"highest_power_factor_over_relaxation_time_1e10_W_per_m_K2_s": {"300 K": 3.0, "600 K": 19}, "doping_at_that_power_factor_per_cm3": {"300 K": 5e+19, "600 K": 4e+20}, "seebeck_coefficient_at_that_power_factor_microvolt_per_K": {"300 K": -101, "600 K": -100}}, "gap_of_these_bands_eV": 3.46}, "ground_state": {"method": "r²SCAN", "program": "dft", "energy_above_hull_meV_per_atom": 0, "magnetic_order": "none"}, "notes_on_the_results": {"notes": ["The bands are r²SCAN's, corrected by a fit to HSE06's own levels at 53 k-points. Near the edges the fit misses a point that is left out of it by about 8 meV, on average.", "The bands have a gap of 3.46 eV, against a gap of 2.59 eV in r²SCAN with spin–orbit coupling. HSE06 places f bands only roughly, so these results would be unreliable if the narrow f bands of La lay near a band edge, which this calculation doesn't tell.", "Within 0.3 eV of their bottom, the conduction bands have minima at the zone-boundary point k = (1, 0, 0) (one valley) and at the zone-boundary point k = (0.5, 0.5, −0.5) (2 valleys, 0.18 eV higher). Here k is in the reciprocal axes of the conventional cell. Valleys with a barrier of under 15 meV between them count as one.", "The highest power factor is sought among the dopings of 10¹⁷ to 10²¹ per cm³ that give the coefficient the carriers' own sign, and leave the Fermi level within 0.5 eV of the gap. At 300 and 600 K its coefficient is under 100 μV/K in size, so the carriers' own conduction of heat would leave a poor thermoelectric."], "on_the_method": {"known_error": "In our only tests with gaps over 1 eV in r²SCAN, on three oxides and TiCoSb, whose gaps reach 2.2 eV, it fell short of all 14 measured coefficients, typically by a third."}}, "run_times": {"this_property": ["r²SCAN+SOC single point with band energies, 7 runs (10 atoms, 60 k-points): from 10 s (bands at 10 k-points) to 31 s (bands at 114 k-points) on 16 vCPUs (AMD EPYC), summing to 2.1 min.", "Gaussian-process model of a hybrid's correction to the bands, 3 runs: 2 to 3 s each on 4 vCPUs (AMD EPYC), summing to 7 s.", "HSE06+SOC single point with band energies, 2 runs (10 atoms, 3×3×3 k-mesh, light settings): 89 s (bands at 19 k-points) and 2.0 min (bands at 24 k-points) on 16 vCPUs (AMD EPYC).", "BoltzTraP2, band interpolation and Boltzmann transport (10 atoms, 10 bands, 366 irreducible k-points): 6 s on 4 vCPUs (AMD EPYC).", "BoltzTraP2, band interpolation and search for valleys (10 atoms, 10 bands, 366 irreducible k-points): 3 s on 4 vCPUs (AMD EPYC).", "Together these used 90 vCPU-minutes."]}}